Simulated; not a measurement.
{"film": "amorphous In–Ga–Zn oxide (In:Ga:Zn = 1:1:4)", "defect": "a doubly ionised oxygen vacancy", "series": "Oxygen vacancies in whole cells of amorphous In–Ga–Zn oxides, from film to film", "method": "Plane-wave PAW DFT in our DFT code, at the one k-point (¼, ¼, ¼) and at the film's own fixed lattice. r²SCAN found the structures, with the middle of a smooth cutoff at 330 eV in the searches and then at 540 eV. HSE06, DD-PBE0 and HISS are single points at those structures, at 510 eV. DD-PBE0 has 1/ε∞ = 0.272 of exact exchange, by the film's calculated ε∞, and HISS is a double range-separated hybrid. An even number of electrons was relaxed without spin, and then tested for a lower magnetic state in r²SCAN, but not in the hybrids. \"HSE06, relaxed\" has each structure converged again in HSE06. The search alone was at the k-point (½, ½, ½). A site is named by the metals about its O in the perfect film. A vacancy's site is the O's place that is left over when all O are matched to those by the least movement. The vacancy was relaxed at every O, and again with each near O halfway into it. Further starts came from a learned potential, which relaxed nine hard shakes at every O, and annealed the 16 lowest sites for 16 ps at up to 900 K. The neutral vacancy was relaxed at every O and about the lowest ionised forms, with metals drawn together, but had no anneal of its own, which may raise the level. A neutral form counts only if it keeps its electrons, though one that gives them to the conduction band may lie lower. A minimum or a hop wasn't kept if its atoms that move over 0.5 Å (16 or more, for a neutral form) form a chain across the cell, and so join their own images. A glass can relax for good when it's disturbed. So at low or limiting minima the defect was undone and the film relaxed, and any gain of over 0.05 eV was added back there, and at each minimum that is nearer to that film than to the first. That test can miss a gain, so a low site may still owe some of its depth to one. It can also find a gain that a form hadn't taken, which puts that form too high. A vacancy's O was put back in its own place and in other holes, 24 of them for the lowest sites. A minimum's chain across the cell was counted from the first film. But once the search had ended, up to two refused minima of charge +2 were tested further, if they lay over 0.05 eV under the lowest and had no chain as counted from a film that had relaxed for good. Each was kept if it stayed that low after more tests for a gain, and also after allowing for its change against plain vacancies in a cell four times as large. A gain that those tests found was also added back at any kept minimum that is nearer to its film than to every earlier one. The table's energies are r²SCAN single points at 540 eV on the search's structures. An O's lowest minimum may also be one that the search for hops came upon, and the low sites were searched hardest. The cell's lowest were relaxed again at 540 eV. A linear fit of ours, of the hybrids' energies to interatomic distances, then picked any further minima of charge +2 that a hybrid might put under the lowest, and up to three of those were converged too. One was passed over if it lay in another relaxed film, or if its own or a neighbour's undoing showed a gain in r²SCAN, or by that fit one of over half its depth in a hybrid. No value is the fit's. A formation energy has the Fermi level at the same method's conduction edge, with the atoms at rest, counts O from ½O₂ and H from ½H₂, and has Kumagai and Oba's correction for a charge's images, as the mean over the cell's converged structures at that charge. The level is the Fermi level at which the lowest forms that were found at the two charges tie, wherever they lie in the cell. It's counted from that edge, so one in the gap is negative. Lengths, charges and harmonic wavenumbers are r²SCAN's. In, Ga and Zn count as bonded to O within 2.65, 2.35 and 2.5 Å, and to H within 2.45, 2.2 and 2.25. A bond to O is broken or made if it passes that by 0.15 Å on both sides.", "film's_making": "The film is modelled by 6 cubic, periodic and stoichiometric cells of 156 atoms, with no surface and no hydrogen of their own. A learned potential cooled each from a melt, at 10 K/ps from 1,900 to 700 K, at no pressure. 2 more of this film's cells were dropped for beginning to crystallise. r²SCAN relaxed the cells to zero pressure, though a cube keeps a shear stress of about 1 GPa, and aged them: it put a vacancy (neutral, and +2) or a proton at each O, or a hydride beside each metal atom, relaxed, undid that and relaxed again, and kept any form that was over 0.04 eV lower with no O–O or metal–metal bond. A wider search can still find lower ones. A sputtered or ALD film isn't made so, and its structure may differ.", "known_errors": "In six cells of different compositions, r²SCAN's search for the ionised vacancy went on with more starts at every O, about 65% more hops and a longer anneal at 1,000 K, which lowered the lowest site in two, by 0.05 and 0.15 eV (2 and 10% of the long-range barrier). None of those cells was of lowered density. A minimum that is nearer to several relaxed films than to the first takes the greatest of their gains, which may be too much. At the search's own sites every method takes r²SCAN's gain, which the lowest has in about a third of the cells. Some of a site's depth in a hybrid may be a gain of the film's that r²SCAN lacks. The remaining tests were of defects at single sites in such films. Forms in five compositions were relaxed again in cells eight times as large, in r²SCAN at the lower cutoff and with no new search. Some bare vacancies then gave their electrons to the band, and fell by 0.4 to 1.5 eV (30% of r²SCAN's gap or more), so the small cell can hold forms that a film wouldn't. They were all three neutral ones whose filled level lay within 0.3 eV of the conduction edge, three of 13 from there to 0.7, and seven of nine at +1 within 0.6, but none of 13 deeper forms. With electrons kept at the defect, 39 levels moved by 0.05 eV (root mean square; 4% of that gap), and 81 formation energies by 0.06, but 20 others, in which more than five atoms move over 0.5 Å, by 0.18 (15%). At the same structures, 16 r²SCAN levels differed in VASP by 0.04 eV, and 40 formation energies by 0.07 (root mean squares; 3 and 5% of the gap). From each method's conduction edge, 29 levels lay on average 0.57 eV higher in r²SCAN than in the RPA with G₀W₀'s edge, and 0.40 higher in HSE06 (19 and 14% of G₀W₀'s gap). DD-PBE0's and HISS's differed from the RPA's by 2 and 5% of it (root mean squares), though their gaps are 17% wider.", "lab_check": "We found no measured thermodynamic level or formation energy of this defect in an amorphous film, so those and their trends with composition are unchecked. In crystalline ZnO, each method makes the vacancy deep, with no stable +1 charge, as is observed. Its filled level's depth there was 32% (1.0 eV) less than its absorption peak's energy in HSE06, which misses our bar of 0.8 eV, and 9 to 11% less in DD-PBE0 and HISS. With no bar set, 53 neutral vacancies' filled levels in amorphous InGaZnO₄ were compared with the mean optical depths of states in two sorts of transistor, which were put down to vacancies only by comparison with DFT. On average HSE06's were 17 and 31% too shallow, DD-PBE0's 36 and 13% too deep, and HISS's within 15%. HSE06's gap of amorphous InGaZnO₄ is 21% under measured ones, and DD-PBE0's and HISS's are 8 to 9% over.", "cell": {"name": "cell 6", "atoms": "In12 Ga12 Zn48 O84", "side_Å": 12.51, "film's_density_g/cm³": 5.7, "defects_per_cm³": "5e+20"}, "table_in_r²SCAN": {"columns": "the O that was taken out and its metals; after a plain relaxation, the O whose place is vacant, the furthest move of an atom in Å and the energy; and the energy of the lowest minimum that was found with the first O's place vacant. Energies are in eV, over the table's lowest.", "rows": ["72 InZn2 72 0.7 1.10 1.10", "73 InZn3 73 0.9 1.18 0.96", "74 InZn3 74 0.6 1.56 1.56", "75 Zn4 75 0.9 1.46 1.28", "76 In2Zn2 76 0.8 2.51 2.51", "77 In3Zn 77 0.6 1.64 1.64", "78 Zn4 78 0.9 1.84 1.84", "79 InZn3 149 2.0 0.32 1.44", "80 In2Zn2 80 0.9 1.78 1.56", "81 GaZn2 81 1.6 1.71 1.70", "82 GaZn2 82 1.4 1.70 1.30", "83 In2Zn2 83 0.5 2.38 2.33", "84 InGaZn 115 1.7 1.51 0.90", "85 InGaZn 85 1.1 1.94 1.76", "86 In2Zn2 86 0.5 1.80 1.50", "87 GaZn3 87 0.7 1.91 1.91", "88 InZn3 88 0.7 1.16 0.89", "89 In2Zn2 89 0.8 1.51 1.51", "90 InZn3 90 0.8 1.82 1.80", "91 Zn4 91 1.1 1.48 1.48", "92 GaZn2 92 1.5 2.23 2.23", "93 Zn4 93 1.6 1.42 1.42", "94 Ga2Zn2 149 1.6 0.24 1.19", "95 InGaZn 95 0.9 1.50 1.39", "96 Zn4 96 0.7 2.60 2.60", "97 GaZn3 97 0.9 1.49 1.49", "98 In2Zn 98 0.7 2.23 2.23", "99 InGaZn2 99 0.7 1.39 1.23", "100 InZn3 100 0.8 1.68 1.46", "101 InGaZn2 101 1.0 1.75 1.75", "102 Zn4 102 1.5 3.03 3.03", "103 GaZn3 103 1.1 2.34 2.34", "104 InGaZn2 104 1.0 2.34 1.95", "105 InZn3 105 0.8 2.92 2.68", "106 GaZn2 106 0.8 1.53 1.53", "107 In2Zn2 113 1.9 1.19 0.88", "108 InZn2 108 1.4 1.40 1.26", "109 InZn3 109 0.7 2.25 2.25", "110 In2Zn2 110 0.9 1.22 1.22", "111 InZn3 111 0.8 2.08 2.08", "112 InGa2Zn 112 0.8 1.62 1.61", "113 InZn3 113 0.9 1.32 0.62", "114 InGaZn 114 0.9 2.28 2.20", "115 InGaZn 115 0.9 1.38 1.38", "116 GaZn2 116 1.0 0.96 0.96", "117 Zn4 117 1.0 3.44 2.79", "118 In2Zn2 118 0.8 0.94 0.50", "119 InGaZn2 119 1.0 2.35 2.35", "120 Ga2Zn 149 2.4 0.24 2.21", "121 GaZn3 121 1.0 2.35 2.35", "122 GaZn3 122 1.1 2.00 1.84", "123 InGa2 123 1.1 0.40 0.24", "124 Zn3 124 0.7 1.42 1.42", "125 GaZn3 135 2.6 1.21 none", "126 GaZn2 126 0.9 2.04 1.73", "127 InGaZn2 127 1.0 1.99 1.71", "128 InZn2 128 1.1 1.34 1.34", "129 In2GaZn 129 0.8 1.57 1.25", "130 Zn4 130 0.8 1.85 1.37", "132 InGa2Zn 132 1.1 1.53 0.11", "133 Zn4 133 0.8 1.76 1.74", "134 Zn4 134 1.1 1.90 1.69", "135 Ga2Zn2 135 0.8 1.21 1.06", "136 In2Zn2 136 1.0 1.34 1.17", "137 Zn3 137 1.2 0.99 0.61", "138 GaZn3 138 0.7 2.24 0.49", "139 In2Zn2 139 0.7 0.65 0.57", "140 GaZn2 140 0.9 1.85 1.85", "141 InGaZn2 141 1.0 1.59 1.36", "142 InGaZn2 142 0.8 1.07 1.02", "143 InGa2Zn 143 0.6 1.55 0.20", "144 In2Zn2 144 0.6 0.58 0.12", "145 GaZn3 145 0.6 2.09 0.24", "146 Ga2Zn 146 1.7 2.09 2.09", "147 Zn4 147 0.9 1.49 1.46", "148 GaZn2 148 1.1 1.25 1.21", "149 InGaZn2 149 1.1 0.24 0.00", "150 InZn3 150 0.7 1.99 1.86", "151 InGaZn2 151 1.1 1.32 1.01", "152 GaZn2 152 1.0 0.94 0.74", "153 InGaZn 153 1.2 2.65 2.39", "154 GaZn2 144 1.8 0.64 none", "155 InZn3 155 1.2 0.89 0.70"], "after_a_plain_relaxation": {"mean_eV": 1.61, "standard_deviation_eV": 0.63, "mean_by_metals_eV": {"InZn2": "1.28 at 3 sites", "In2Zn2": "1.45 at 11 sites", "GaZn2": "1.48 at 10 sites", "InGaZn2": "1.56 at 9 sites", "InGa2Zn": "1.57 at 3 sites", "InZn3": "1.60 at 12 sites", "InGaZn": "1.88 at 6 sites", "GaZn3": "1.95 at 8 sites", "Zn4": "2.03 at 11 sites"}}}, "O_whose_plain_relaxation_failed_or_spanned_the_cell": {"GaZn3": 1}, "cell's_gap_eV": {"r²SCAN": 1.17, "HSE06": 2.35, "DD-PBE0": 3.26, "HISS": 3.24, "HSE06, relaxed": 2.42}, "lowest_at_charge_+2": [{"site": "O 149 (InGaZn2)", "its_metals_in_the_perfect_film_(and_how_many_O_each_has)": "Zn at 2.00 Å (4 O), Zn at 2.00 Å (5 O), In at 2.08 Å (5 O), Ga at 2.15 Å (5 O)", "film's_change": {"furthest_move": "O by 1.79 Å", "move_over_0.5_Å": "8 O, 2 Ga, 4 Zn and 1 In", "bonds_broken": "2 In–O, 1 Ga–O and 3 Zn–O", "bonds_made": "1 In–O, 1 Ga–O and 3 Zn–O"}, "atoms_within_3.5_Å_xyz": "O -1.06 -0.61 -0.96; Zn -0.16 1.50 -1.47; O 1.61 1.20 -0.96; Ga 0.01 -2.17 -0.87; Zn -2.29 -0.52 0.56; O 0.80 -2.29 0.81; O -1.26 -0.55 2.27; In 2.30 1.02 0.96; Ga 0.31 -1.53 2.42; O 1.65 -0.28 2.69; O 1.21 -1.99 -2.18; Ga -1.95 -0.33 -2.59; O -3.20 1.14 0.34", "formation_energy_eV": {"r²SCAN": 2.08, "HSE06": 2.13, "DD-PBE0": 2.92, "HISS": 2.9, "HSE06, relaxed": 2.17}}, {"site": "O 149 (InGaZn2)", "its_metals_in_the_perfect_film_(and_how_many_O_each_has)": "Zn at 2.00 Å (4 O), Zn at 2.00 Å (5 O), In at 2.08 Å (5 O), Ga at 2.15 Å (5 O)", "film's_change": {"furthest_move": "O by 1.83 Å", "move_over_0.5_Å": "7 O, 2 Ga, 2 Zn and 2 In", "bonds_broken": "2 In–O, 1 Ga–O and 2 Zn–O", "bonds_made": "1 In–O, 1 Ga–O and 1 Zn–O"}, "atoms_within_3.5_Å_xyz": "O -1.02 -0.56 -0.94; Zn -0.18 1.48 -1.43; O 1.65 1.19 -0.94; Ga 0.05 -2.13 -0.85; Zn -2.28 -0.50 0.59; O 0.88 -2.15 0.80; O -1.25 -0.54 2.29; In 2.31 0.98 1.05; Ga 0.33 -1.51 2.44; O 1.29 -1.88 -2.17; Ga -1.95 -0.34 -2.56; O 1.67 -0.26 2.77; Zn 2.33 -0.09 -2.33; O -3.18 1.15 0.30", "formation_energy_eV": {"r²SCAN": 2.08, "HSE06": 2.17, "DD-PBE0": 2.96, "HISS": 2.92, "HSE06, relaxed": 2.22}}, {"site": "O 149 (InGaZn2)", "its_metals_in_the_perfect_film_(and_how_many_O_each_has)": "Zn at 2.00 Å (4 O), Zn at 2.00 Å (5 O), In at 2.08 Å (5 O), Ga at 2.15 Å (5 O)", "film's_change": {"furthest_move": "O by 1.83 Å", "move_over_0.5_Å": "10 O, 2 Ga, 3 Zn and 2 In", "bonds_broken": "2 In–O, 1 Ga–O and 3 Zn–O", "bonds_made": "1 In–O, 1 Ga–O and 1 Zn–O"}, "atoms_within_3.5_Å_xyz": "O -1.06 -0.61 -0.95; O 1.56 1.06 -0.93; Zn -0.15 1.55 -1.47; Ga 0.03 -2.13 -0.88; Zn -2.29 -0.51 0.57; O 0.83 -2.24 0.79; O -1.25 -0.54 2.28; In 2.32 1.04 0.97; Ga 0.33 -1.50 2.40; O 1.27 -1.86 -2.20; O 1.67 -0.26 2.71; Ga -1.95 -0.33 -2.57; Zn 2.33 -0.01 -2.36; O -3.20 1.13 0.28", "formation_energy_eV": {"r²SCAN": 2.08, "HSE06": 2.15, "DD-PBE0": 2.93, "HISS": 2.89, "HSE06, relaxed": 2.19}}], "lowest_at_charge_0,_from_204_starts": [{"site": "O 149 (InGaZn2)", "trapped_electrons": {"of_the_highest_filled_level": "In with 4 O has 19% (and gains 0.63 e), Zn with 3 O has 15% (and gains 0.37 e)", "closest_of_those_metals": "In–Zn at 2.79 Å, against 3.79 in the perfect film"}, "film's_change": {"furthest_move": "Zn by 0.87 Å", "move_over_0.5_Å": "1 Zn, 1 O and 1 Ga", "bonds_broken": "1 Ga–O and 1 Zn–O", "bonds_made": "1 Ga–O"}, "atoms_within_3.5_Å_xyz": "Zn -1.30 0.37 0.66; O -1.20 -0.75 -1.03; In 1.46 0.63 0.97; Zn -0.07 1.59 -1.51; Ga -0.08 -2.20 -0.86; O 1.78 1.30 -1.18; O 0.63 -2.37 0.88; O -1.36 -0.64 2.43; Ga 0.12 -1.76 2.60; O 1.17 -1.92 -2.21; Zn 2.26 -0.16 -2.38; O -3.12 1.03 0.18; Ga -2.05 -0.30 -2.61; O 1.44 -0.53 3.04", "formation_energy_eV": {"r²SCAN": 3.03, "HSE06": 2.77, "DD-PBE0": 2.82, "HISS": 3.11, "HSE06, relaxed": 2.76}}, {"site": "O 149 (InGaZn2)", "trapped_electrons": {"of_the_highest_filled_level": "In with 4 O has 20% (and gains 0.63 e), Zn with 3 O has 15% (and gains 0.35 e)", "closest_of_those_metals": "In–Zn at 2.81 Å, against 3.79 in the perfect film"}, "film's_change": {"furthest_move": "Zn by 0.84 Å", "move_over_0.5_Å": "1 Zn and 1 O", "bonds_broken": "1 Zn–O"}, "atoms_within_3.5_Å_xyz": "Zn -1.33 0.35 0.68; O -1.20 -0.76 -1.02; In 1.45 0.61 0.99; Zn -0.08 1.57 -1.49; Ga -0.08 -2.21 -0.85; O 1.79 1.29 -1.18; O 0.62 -2.38 0.89; O -1.38 -0.64 2.42; O 1.17 -1.93 -2.20; Ga 0.09 -1.77 2.61; Zn 2.26 -0.18 -2.36; O -3.11 1.05 0.12; Ga -2.04 -0.30 -2.61; O 1.41 -0.55 3.07", "formation_energy_eV": {"r²SCAN": 3.03, "HSE06": 2.78, "DD-PBE0": 2.84, "HISS": 3.17, "HSE06, relaxed": 2.78}}], "level_(+2/0)_from_the_conduction_edge_eV": {"r²SCAN": 0.47, "HSE06": 0.32, "DD-PBE0": -0.05, "HISS": 0.11, "HSE06, relaxed": 0.29}, "methods_agree_on_its_sign": false, "notes": ["The defect was undone at 85 minima of charge +2, and gains of up to 0.27 eV were added back at 13 of all 576."], "run_times": ["rough r²SCAN relaxations of a search, in our DFT code, 109 runs (155 to 156 atoms): 71 to 1,263 s each on 4 vCPUs (AMD EPYC, Intel Xeon).", "relaxations with a learned potential, and not DFT, 2 runs (155 atoms): 45 to 51 s each on one shared H100.", "anneals by molecular dynamics, and relaxations with a learned potential, and not DFT, 2 runs (155 atoms): 272 to 323 s each on one shared H100.", "r²SCAN single points at the search's sites, with the search for lower states, in our DFT code, 6 runs (155 atoms): 45 to 82 s each on one H200.", "r²SCAN relaxation and single point, in our DFT code, 2 runs (155 atoms): 267 to 322 s each on 8 vCPUs (Intel Xeon).", "single points in HSE06, DD-PBE0, HISS, with the search for lower states, in our DFT code (155 atoms): 63 s on one H100.", "HSE06 relaxation and single point, in our DFT code (155 atoms): 22 s on one H100.", "single points in HSE06, DD-PBE0, HISS, with the search for lower states, in our DFT code (155 atoms): 1,438 s on 16 vCPUs (Intel Xeon).", "HSE06 relaxation and single point, in our DFT code (155 atoms): 837 s on 16 vCPUs (Intel Xeon).", "r²SCAN relaxation and single point, in our DFT code, 7 runs (155 to 156 atoms): 12 to 14 s each on one H200.", "single points in HSE06, DD-PBE0, HISS, with the search for lower states, in our DFT code, 15 runs (155 to 156 atoms): 34 to 43 s each on one H200.", "HSE06 relaxation and single point, in our DFT code, 7 runs (155 to 156 atoms): 18 to 23 s each on one H200.", "single points in r²SCAN, HSE06, DD-PBE0, HISS, with the search for lower states, in our DFT code (156 atoms): 92 s on one H200.", "single points in HSE06, with the search for lower states, in our DFT code (156 atoms): 33 s on one H200.", "the whole cell's rough r²SCAN force constants, by finite differences, in our DFT code, 13 runs (155 atoms): 98 to 122 s each on one H200.", "r²SCAN saddle search and single point, in our DFT code, 8 runs (155 atoms): 12 to 15 s each on one H200.", "HSE06 saddle search and single point, in our DFT code, 7 runs (155 atoms): 22 to 33 s each on one H200.", "HSE06 saddle search and single point, in our DFT code (155 atoms): 55 s on one H100.", "the molecule O₂ in each method, in our DFT code (2 atoms): 50 s on one H200."]}